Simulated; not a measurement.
{"formula": "Li2MoO4", "space_group": "R-3", "property": "Seebeck coefficient against doping and temperature", "of": {"carriers": "holes"}, "method": {"name": "Boltzmann equation at a constant relaxation time, on r²SCAN's bands with spin–orbit coupling", "program": "The DFT code and BoltzTraP2 26.3.1", "known_error": "In our only tests with gaps over 1 eV in r²SCAN, on three oxides and TiCoSb, whose gaps reach 2.2 eV, it fell short of all 14 measured coefficients, typically by a third."}, "notes": ["BoltzTraP2 interpolated the bands from 16 k-points that symmetry leaves distinct, and misses further points near the edges by about 4 meV.", "Each mass is that of one parabolic band with as many holes and the same conductivity or Seebeck coefficient.", "The values without an axis are for grains of all orientations side by side.", "While one sign of carrier conducts, the coefficient depends on how the relaxation time changes with energy, and not on its length. The second set of values has scattering in proportion to the density of states, which in doped crystals missed measurements by more, nearly always falling short, and sometimes had the wrong sign.", "Doping only moves the Fermi level in the static crystal's bands, which is crude at 10²¹ per cm³. Phonon drag and polarons are left out, and whether the crystal can be so doped or so heated isn't calculated.", "The remaining notes are on the crystal's structure and ground state.", "In a wide-gap oxide of Ti, V, Nb, Ta, Mo or W, the gap in r²SCAN is typically 0 to 15% below the measured edge of absorption, by our tests."], "caution": "Some of these results are doubtful; see the notes after them.", "values": {"net_doping_per_cm3": [1e+18, 1e+19, 1e+20, 1e+21], "seebeck_coefficient_microvolt_per_K": {"300 K": [761, 563, 364, 161], "600 K": [802, 603, 404, 204], "900 K": [834, 635, 437, 238]}, "seebeck_coefficient_with_scattering_by_density_of_states_microvolt_per_K": {"300 K": [731, 532, 334, 140], "600 K": [788, 590, 392, 192], "900 K": [823, 624, 426, 227]}, "seebeck_coefficient_by_axis_microvolt_per_K": {"a": {"300 K": [736, 538, 339, 144], "600 K": [815, 617, 419, 224], "900 K": [862, 664, 465, 269]}, "c": {"300 K": [772, 574, 375, 168], "600 K": [796, 597, 398, 195], "900 K": [820, 622, 423, 222]}}, "conductivity_over_relaxation_time_1e18_per_ohm_m_s": {"300 K": [0.0022, 0.022, 0.22, 2.0], "600 K": [0.0012, 0.012, 0.12, 1.1], "900 K": [0.00079, 0.0079, 0.078, 0.72]}, "conductivity_over_relaxation_time_by_axis_1e18_per_ohm_m_s": {"a": {"300 K": [0.001, 0.01, 0.099, 0.79], "600 K": [0.00055, 0.0054, 0.054, 0.49], "900 K": [0.00039, 0.0039, 0.038, 0.36]}, "c": {"300 K": [0.0046, 0.046, 0.46, 4.3], "600 K": [0.0026, 0.026, 0.26, 2.3], "900 K": [0.0016, 0.016, 0.16, 1.4]}}, "fermi_level_below_the_valence_band_top_eV": {"300 K": [-0.18, -0.12, -0.06, 0.01], "600 K": [-0.41, -0.29, -0.17, -0.05], "900 K": [-0.66, -0.48, -0.3, -0.12]}, "conductivity_mass_in_electron_masses": {"300 K": [13, 13, 13, 14], "600 K": [23, 23, 23, 25], "900 K": [36, 36, 36, 39]}, "seebeck_mass_in_electron_masses": {"300 K": [7.9, 7.9, 7.8, 6.8], "600 K": [5.4, 5.4, 5.4, 5.0], "900 K": [4.6, 4.6, 4.6, 4.4]}, "highest_power_factor_over_relaxation_time_1e10_W_per_m_K2_s": {"300 K": 5.3, "600 K": 4.6, "900 K": 4.1}, "doping_at_that_power_factor_per_cm3": {"300 K": 7e+20, "600 K": 1e+21, "900 K": 1e+21}, "seebeck_coefficient_at_that_power_factor_microvolt_per_K": {"300 K": 199, "600 K": 204, "900 K": 238}, "gap_of_these_bands_eV": 4.84}, "structure": {"cell": {"a": 14.309, "c": 9.535}, "sites": [["Li", "18f", 0.0191, 0.2116, 0.4138], ["Li", "18f", 0.0231, 0.2139, 0.0849], ["Mo", "18f", 0.0194, 0.215, 0.7493], ["O", "18f", 0.0014, 0.3282, 0.7482], ["O", "18f", 0.0876, 0.2138, 0.5952], ["O", "18f", 0.0896, 0.2152, 0.9028], ["O", "18f", 0.0985, 0.2086, 0.2498]], "relaxed_in": "r²SCAN", "starting_structure": "a measured one from the Crystallography Open Database"}, "ground_state": {"method": "r²SCAN", "program": "dft", "energy_above_hull_meV_per_atom": 0, "magnetic_order": "none"}, "notes_on_the_results": {"notes": ["The holes are so heavy that they may hop rather than move in bands, which the calculation assumes.", "The bands have a gap of 4.84 eV, against a gap of 4.84 eV without spin–orbit coupling.", "Within 0.3 eV of their top, the valence bands have maxima at Γ (one valley), at Γ (one valley, 0.03 eV lower), at Γ (one valley, 0.11 eV lower), at the zone-boundary point k = (0.5, 0, 0.5) (one valley, 0.11 eV lower) and further off at other points. Here k is in the reciprocal axes of the conventional cell. Valleys with a barrier of under 15 meV between them count as one.", "The highest power factor is sought among the dopings of 10¹⁷ to 10²¹ per cm³ that give the coefficient the carriers' own sign, and leave the Fermi level within 0.5 eV of the gap. At 600 and 900 K it is still rising at one of those limits."]}, "run_times": {"this_property": ["r²SCAN+SOC single point with band energies, 2 runs (42 atoms, 3×3×3 k-mesh): 34 s (bands at 16 k-points) and 45 s (bands at 36 k-points) on 16 vCPUs (Intel Xeon).", "BoltzTraP2, band interpolation and Boltzmann transport (42 atoms, 44 bands, 16 irreducible k-points): 5 s on 4 vCPUs (Intel Xeon).", "BoltzTraP2, band interpolation and search for valleys (42 atoms, 44 bands, 16 irreducible k-points): 2 s on 4 vCPUs (Intel Xeon).", "Together these used 22 vCPU-minutes."]}}